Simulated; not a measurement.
{"formula": "Ba2Pt6GeSb", "space_group": "R-3m", "property": "electric field gradients and quadrupole couplings", "method": {"name": "r²SCAN", "program": "dft", "known_error": "These runs use's own PAW data, which differ from the ground state's."}, "notes": ["The gradients are for atoms at rest. Vzz is the tensor's principal value of largest size. A coupling is the size of eQVzz/h, for the isotope's tabulated quadrupole moment Q (Stone, IAEA, INDC(NDS)-0833, 2021).", "Spin–orbit coupling is left out, which can move the gradients at and beside Pt and Sb. In our tests it moved some heavy elements' by next to nothing, and Bi's in Bi₂Se₃ by over half.", "We haven't compared a gradient at Pt with measurement, so the known error doesn't cover it."], "caution": "Some of these results are doubtful; see the notes after them.", "structure": {"cell": {"a": 6.918, "c": 16.768}, "sites": [["Ba", "6c", 0, 0, 0.2845], ["Pt", "18h", 0.1312, 0.8688, 0.1152], ["Ge", "3a", 0, 0, 0], ["Sb", "3b", 0, 0, 0.5]], "relaxed_in": "r²SCAN", "starting_structure": "a calculated one from the Alexandria database"}, "values": {"sites": {"Ba": {"Vzz_1e21_V_per_m2": -6.75, "asymmetry": 0.0, "isotope": "137Ba", "quadrupole_coupling_size_MHz": 38.5, "highest_NQR_line_MHz": 19.3}, "Pt": {"Vzz_1e21_V_per_m2": 20.6, "asymmetry": 0.77, "Vzz_axis": "at 58° to its shortest bond (to Ge)"}, "Ge": {"Vzz_1e21_V_per_m2": -11.0, "asymmetry": 0.0, "isotope": "73Ge", "quadrupole_coupling_size_MHz": 52.2, "highest_NQR_line_MHz": 8.69}, "Sb": {"Vzz_1e21_V_per_m2": 3.76, "asymmetry": 0.0, "isotope": "121Sb", "quadrupole_coupling_size_MHz": 49.4, "highest_NQR_line_MHz": 14.8}}}, "ground_state": {"method": "r²SCAN", "program": "dft", "energy_above_hull_meV_per_atom": 86, "magnetic_order": "none"}, "notes_on_the_results": {"notes": ["By Löwdin's projections in the DFT code, Pt's d orbitals hold 9.14 electrons, and dxy + dx²−y² − (dxz + dyz)/2 − dz² is −0.09, with z along the axis of Vzz. These counts move charge from anions to cations, so they compare only between sites with like neighbours, and to about 0.03 electron. A positive imbalance makes Vzz more positive, but uneven p orbitals, which aren't counted, often outweigh it.", "The gradient at Pt is what is left of large parts that cancel.", "At Ba, Ge and Sb, a coarser mesh of k-points may change the gradient by up to a quarter, or by 0.04 × 10²¹ V/m² where it is small."]}, "run_times": {"this_property": ["r²SCAN single point with electric field gradients (10 atoms, 12×12×12 k-mesh): 2.3 min on 4 vCPUs (Intel Xeon).", "r²SCAN single point with electric field gradients on a coarser k-mesh as a check (10 atoms, 1,024 k-points): 44 s on 4 vCPUs (Intel Xeon).", "r²SCAN single point (10 atoms, 7×7×7 k-mesh): 49 s on 4 vCPUs (Intel Xeon).", "Together these used 15 vCPU-minutes."]}}